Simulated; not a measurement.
{"formula": "SrCm2F8", "space_group": "C2/m", "property": "refractive index and optical absorption", "method": {"name": "r²SCAN by independent particles, moved to HSE06's gap, without excitons, local fields, phonons or spin–orbit coupling", "program": "dft", "known_error": "We have no test on magnets, and in our tests on 54 other crystals with direct gaps over 1.2 eV, it missed the refractive index measured below the gap by 3% on average."}, "notes": ["In a magnet one shift for all transitions is crude, and those within an ion's own shell, which colour many such crystals, are missing. If p, d or f levels of Cm form a band edge, spin–orbit coupling mixes them, which can brighten a weak or forbidden transition, though not one that parity forbids, and can shrink the spread between polarisations. r²SCAN misplaces the f levels of Cm, so the transitions from or to them are unreliable.", "Spin–orbit coupling, which is left out, narrows the band gap by an estimated 0.90 eV, and may move the onsets by as much.", "The onsets share the error of HSE06's gap. We have no test on such magnets, and in our tests on four magnetic dioxides of actinides HSE06 missed the measured gap by 0.3 eV on average.", "The remaining notes are on the crystal's structure and ground state.", "Nearly all the compounds of Cm from which the hull is built are copies of like elements' compounds, so a missing competing phase is likelier than usual.", "The gap of a halide in r²SCAN is typically 25 to 35% too narrow, by our tests.", "With spin–orbit coupling a gap in r²SCAN is usually too narrow, so it needn't be nearer the real one than the gap without.", "r²SCAN can choose the wrong magnetic order, or give one to a crystal that really has none."], "structure": {"cell": {"a": 7.114, "b": 10.563, "c": 4.315, "beta": 103.12}, "sites": [["Sr", "2a", 0, 0, 0], ["Cm", "4h", 0, 0.3217, 0.5], ["F", "4g", 0, 0.2385, 0], ["F", "4i", 0.3693, 0, 0.1926], ["F", "8j", 0.188, 0.1327, 0.5724]], "relaxed_in": "r²SCAN", "starting_structure": "a guess, made by putting other elements into another crystal's structure, with its cell estimated from like compounds, by learned potentials and a fit to DFT's volumes"}, "values": {"refractive_index_at_long_wavelengths": 1.59, "electronic_permittivity": 2.51, "refractive_index_at_589_nm": 1.59, "refractive_index_at_589_nm_by_polarisation": {"at 26° from c": 1.58, "at 13° from a": 1.6, "along b": 1.61}, "birefringence_at_long_wavelengths": 0.028, "birefringence_at_589_nm": 0.029, "abbe_number": 94, "onset_of_direct_absorption_at_1_per_μm_eV": 7.13, "onset_above_band_gap_eV": 0.12, "onset_of_direct_absorption_at_10_per_μm_eV": 7.5, "direct_absorption_at_589_nm_per_μm": 0, "efficiency_of_an_ideal_solar_cell_0.5_μm_thick_by_direct_absorption_percent": 0.0}, "ground_state": {"method": "r²SCAN", "program": "dft", "energy_above_hull_meV_per_atom": 47, "magnetic_order": "antiferromagnetic"}, "notes_on_the_results": {"notes": ["Every transition is moved up by 2.27 eV, which makes the least direct gap 7.08 eV, as in HSE06. The band gap in HSE06 is 7.01 eV, and without phonons nothing is absorbed between the two.", "The transition across r²SCAN's least direct gap is forbidden or nearly so: its Kane energy 2|p|²/m is under 0.01 eV. No transition at that point up to 3.0 eV higher has a mean Kane energy of 1 eV.", "Some polarisation reaches 1 per μm at 7.12 eV, and at 7.28 eV all of them do, a spread of 0.16 eV. The first polarisation lies along b and the last along b, 0° apart. In between, the strongest absorption falls back to 1.3 per μm, at 7.24 eV.", "Up to 14 eV, the mean ε₂, smoothed by 0.1 eV, has peaks of 0.40 at 7.5 eV, 0.99 at 9.1 eV and 1.8 at 10.3 eV."]}, "run_times": {"this_property": ["HSE06 single point with band energies (22 atoms, 18 k-points, bands at 5 k-points, spin-polarised): 4.2 min on 16 vCPUs (Intel Xeon).", "r²SCAN single point with independent-particle optics, 2 runs (22 atoms, 144 k-points, spin-polarised): 43 s (1 k-point for the optics, 101 empty bands) and 23 min (126 empty bands, k·p interpolation between the k-points) on 16 vCPUs (Intel Xeon).", "Together these used 7.4 vCPU-hours."]}}